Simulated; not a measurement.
{"formula": "Au5Al4", "space_group": "Immm", "property": "relaxed structure and formation energy", "method": {"name": "r²SCAN", "program": "our DFT code", "known_error": "On alloys and other crystals with few anions or none in our tests, it missed measured formation enthalpies by 0.05 eV per atom and volumes by 1.5% on average. Its competing phases and elements may have used any of our builds. Put on one zero, their energies agreed within 0.13 meV per atom in nine of ten, but about one magnetic run in fifty ended in another state."}, "notes": ["A learned potential took the relaxation's first steps, and DFT finished it. No distortion of lower symmetry was looked for, except any that an order of spins or orbitals brings, so the crystal may be unstable against one.", "The values with spin–orbit coupling rest on a further run, with no atom moved. All the others leave it out. In our tests on six compounds, our DFT code and VASP differed by 0.01 eV per atom on average in the coupling's effect on the formation energy.", "The hull is built from a list of measured and predicted phases of these elements, in the same method. Most of those were relaxed by a learned potential and then loosely by DFT, which in a few left the potential's cell as it was.", "In our tests the cohesive energies of 22 transition metals missed by 0.4 eV per atom on average, and a compound carries its elements' errors in proportion.", "The states at the Fermi level are averaged over about 0.1 eV.", "A label such as Au1 counts that element's sites, in the structure's order.", "The formation energy is relative to fcc Au and fcc Al.", "Our list of phases has no other structure of this formula, so none was compared."], "structure": {"cell": {"a": 3.274, "b": 8.279, "c": 10.952}, "sites": [["Au", "2a", 0, 0, 0], ["Au", "4g", 0, 0.3359, 0], ["Au", "4i", 0, 0, 0.2931], ["Al", "8l", 0, 0.3177, 0.3453]], "relaxed_in": "r²SCAN", "before_relaxation": {"source": "a calculated one from the Alexandria database", "space_group": "Immm", "cell": {"a": 3.363, "b": 8.319, "c": 10.976}, "sites": [["Au", "2a", 0, 0, 0], ["Au", "4g", 0, 0.3359, 0], ["Au", "4i", 0, 0, 0.2939], ["Al", "8l", 0, 0.3189, 0.346]]}}, "values": {"formation_energy_eV_per_atom": -0.297, "energy_above_hull_meV_per_atom": 88, "cohesive_energy_eV_per_atom": 3.79, "band_gap_eV": 0.0, "states_at_fermi_level_per_eV_per_atom": 0.22, "unenhanced_sommerfeld_coefficient_mJ_per_K2_per_mol_of_atoms": 0.51, "density_g_per_cm3": 12.22, "volume_Å3_per_atom": 16.49, "magnetic_order": "none", "formation_energy_with_spin_orbit_eV_per_atom": -0.318, "band_gap_with_spin_orbit_eV": 0.0, "states_at_fermi_level_with_spin_orbit_per_eV_per_atom": 0.21, "dimensions_of_bonding": 3, "is_polar": false, "nearest_neighbours_Å": {"Au–Al": 2.68, "Au–Au": 2.72}, "neighbours": {"Au1": "6 Au (2 at 2.78, 2 at 3.21 and 2 at 3.27 Å) and 8 Al at 2.80 Å", "Au2": "4 Al at 2.68 Å and 8 Au at 2.72 to 3.27 Å [distorted cuboctahedron]", "Au3": "6 Al at 2.69 Å and 7 Au (4 at 3.11, 1 at 3.21 and 2 at 3.27 Å)", "Al": "7 Au (2 at 2.68, 3 at 2.69 and 2 at 2.80 Å) and 3 Al (2 at 2.88 and 1 at 3.02 Å)"}, "lowest_mixture_of_other_formulas": [{"formula": "Au7Al4", "space_group": "P2_1/m", "share_of_atoms": 0.733, "formation_energy_eV_per_atom": -0.349, "structure_is_from": "our own calculations"}, {"formula": "AuAl2", "space_group": "Fm-3m", "share_of_atoms": 0.267, "formation_energy_eV_per_atom": -0.483, "structure_is_from": "the Materials Project"}], "energy_above_that_mixture_meV_per_atom": 88}, "notes_on_the_results": {"notes": ["No lower state came from starting with parallel spins."]}, "run_times": {"relaxation_and_ground_state": ["The learned potential PET-MAD, first guess at the structure, which DFT may not use (9 atoms): 20 s on 4 vCPUs (AMD EPYC).", "Our DFT code, r²SCAN single point, 5 runs (9 atoms): from 14 s (288 k-points, light settings) to 35 s (648 k-points) on 4 vCPUs (Intel Xeon), summing to 1.9 min.", "Our DFT code, r²SCAN relaxation, 2 runs (9 atoms, 6 steps): 27 s (288 k-points) and 73 s (648 k-points) on 4 vCPUs (Intel Xeon Platinum 8259CL).", "Our DFT code, r²SCAN single point with band energies (9 atoms, 288 k-points, bands at 262 k-points): 16 s on 4 vCPUs (AMD EPYC 9R45).", "Our DFT code, r²SCAN single point with density of states (9 atoms, 135 k-points, 1,080-point k-mesh for the density of states): 10 s on 4 vCPUs (Intel Xeon 6975P-C).", "Our DFT code, r²SCAN+SOC single point with density of states (9 atoms, 135 k-points, 1,080-point k-mesh for the density of states): 29 s on 16 vCPUs (AMD EPYC).", "Together these used 25 vCPU-minutes."]}}